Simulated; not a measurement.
{"formula": "SiSe2", "space_group": "I-42d", "property": "point defect", "of": {"defect": "N on Se's site"}, "method": {"name": "HSE06 supercell at one k-point, with the atoms held where r²SCAN+rVV10 left them after a search in PBEsol, and corrected for its size", "program": "VASP 6.6.1, with our DFT code for the band gap and the permittivities, and pydefect 0.10.1 for the correction", "known_error": "Only two deep acceptors' levels were checked, which were 0.06 and 0.13 eV deeper than measured; it binds localised holes less deeply than our study in r²SCAN, by up to 2 eV in the widest gaps."}, "notes": ["Charges from +1 to −1 were calculated, in a supercell of 48 atoms whose images lie 11.6 Å apart. There, at one mean-value k-point, away from Γ, VASP relaxed eight defect structures with PBEsol, and then, with r²SCAN+rVV10, the best at each charge that the defect held. A relaxation stops, often at its first step in the second functional, once it is predicted to gain under 4 meV more in the first or 8 meV in the second, and that gain is counted. One that runs out of steps may have up to 50 meV left. The size correction (after Kumagai and Oba) uses a static permittivity of 7.8 to 8.6 by axis.", "Only the nearest neighbours are listed, so longer bonds may be left out.", "The remaining notes are on the crystal's structure and ground state.", "The gap in r²SCAN+rVV10 is typically 20 to 30% too narrow, by our tests."], "caution": "Some of these results are doubtful; see the notes after them.", "structure": {"cell": {"a": 5.784, "c": 9.17}, "sites": [["Si", "4a", 0, 0, 0], ["Se", "8d", 0.2334, 0.25, 0.125]], "relaxed_in": "r²SCAN+rVV10", "starting_structure": "a calculated one from the Alexandria database"}, "values": {"host_band_gap_eV": 3.27, "stable_charges": [0, -1], "further_charges_may_be_stable": true, "transition_levels": [{"charges": "0/-1", "above_valence_band_eV": 0.33, "below_conduction_band_eV": 2.95}]}, "ground_state": {"method": "r²SCAN+rVV10", "program": "our DFT code", "energy_above_hull_meV_per_atom": 0, "magnetic_order": "none"}, "notes_on_the_results": {"notes": ["VASP then ran HSE06 on three of the defect's structures and on the perfect cell, with the atoms held. Those are the states that were stable in r²SCAN or might become so, and the hybrid hasn't tested any other charge. The valence-band top is the perfect cell's highest level, moved by r²SCAN's step from its k-point to the true top, and the gap of 3.3 eV is HSE06's by our DFT code.", "As the Fermi level rises through the gap, the defect's charge goes from 0 to −1. (0/−1) lies 0.33 eV above the valence-band top and 2.95 eV below the conduction-band bottom. No positive state was found to be stable in the gap (but no starting structure put a second hole into the first one's distortion).", "Counting from the valence-band top, the study from r²SCAN+rVV10's energies, in the same gap, has (0/−1) at 0.57 eV. That study's energy at a charge of 0 isn't plain r²SCAN's, whose self-interaction tends to spread a carrier. The trapped hole's energy is taken from its orbital, as calculated in the same structure without that carrier.", "At a charge of −1, it has 2 Si at 1.65 Å, where Se had 2 Si at 2.29 Å, and lies 0.7 Å off the site. At a charge of 0, with one unpaired electron and 66% of the atoms' spin on two Se, it has 2 Si at 1.64 Å, where Se had 2 Si at 2.29 Å, and lies 0.7 Å off the site.", "With self-interaction taken out, the study in r²SCAN traps a hole 0.57 eV from the valence-band top, at a charge of 0. Methods can differ by half an eV or more on such a carrier, even on one structure.", "HSE06 often makes so wide a gap too narrow, by a few tenths of an eV or, in the widest, by over 2 eV, so levels may lie further from one edge or both than is given, and one just inside the true gap may be missed.", "Another form of this crystal is 4 meV per atom lower, so this one may be unstable to a distortion that this supercell can't hold."]}, "run_times": {"this_property": ["Our DFT code, r²SCAN single point, 2 runs (6 atoms): 6 s (75 k-points) and 8 s (245 k-points) on 4 vCPUs (AMD EPYC).", "Our DFT code, r²SCAN single point with band energies, 3 runs (6 atoms, 75 k-points): from 7 s (bands at 17 k-points) to 12 s (bands at 60 k-points) on 4 vCPUs (AMD EPYC), summing to 27 s.", "Our DFT code, HSE06 single point with band energies (6 atoms, 75 k-points, bands at 4 k-points): 46 s on 16 vCPUs (Intel Xeon).", "Our DFT code, r²SCAN single point with band energies (6 atoms, 5×5×5 k-mesh, bands at 4 k-points): 12 s on 4 vCPUs (Intel Xeon).", "Our DFT code, r²SCAN DFPT Γ-point phonons, permittivity and Born charges with their ground state (6 atoms, 5×5×5 k-mesh, further k-points of its own for the field's response): 9 s on 16 vCPUs (AMD EPYC).", "pydefect, finite-size charge corrections, 17 runs: 2 to 4 s each on 4 vCPUs, summing to 46 s.", "Its runs, timed or not, include those on the perfect crystal, and the semilocal search for the defect's structures."]}}